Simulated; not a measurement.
{"material": "amorphous SiO₂/largely crystalline HfO₂ with an oxide layer of 50% Ba and 50% Tl, at 10.9×10¹⁴ cations/cm²", "family": "thinner and thicker dipole layers between amorphous silica and largely crystalline hafnia", "design": {"dopant": "Tl", "codopant": "Ba", "share": 50, "cations": 12}, "added_cations_1e14_per_cm2": {"Ba": 5.44, "Tl": 5.44}, "method": "Learned potentials made this structure. NEP89 quenched the two films, and PET-MAD relaxed them, and then, with every mass set to 25 u, melted the middle of the stack at 5000 K, held it at 3200 K for 4.5 ps, cooled it to 1400 K in 9 ps and then to 100 K, and relaxed it. r²SCAN at 500 eV (PAW, Γ point, dipole correction) then relaxed it for up to 12 steps, towards 0.12 eV/Å. Atoms tagged 0 stayed where the potentials put them, and those tagged 2 moved as one body. The undoped stacks' and crystalline oxides' values were calculated beforehand in the DFT code, with the same PAW files. A threshold shift is the vacuum step of a blank, which is the same stack with a layer of HfO₂, less this stack's. The blank's layer has as many cations as this one. What HSE06 adds to the blank is taken from a blank with eight. No cell was tested for whether bonds still join the silica to the hafnia.", "check_against_measurements": "At this dose the method failed its check. With La, Al and Y, mean shifts from the blank were 0.37 V off, where predicting no shift gives 0.29, though the three came out in the measured order. From the stack with no layer, which wasn't the check's zero, they were 0.20 V off. The measured values were interpolated or scaled from other doses, and the other elements and quantities are unchecked at this one. No measured shift was compared for Ba. No measured shift was compared for Tl.", "limits": "There is no silicon channel, gate metal or fixed charge, and the layer was put at the interface by hand. The potentials have no explicit long-range electrostatics. PET-MAD's energies favour large dipoles more than r²SCAN's do, so it probably exaggerates differences between layers. The slab's free faces can set its gap. The melt's height is fixed by an assumed volume for each oxide, which the added thickness mostly repeats.", "note": "This is one small glass. Its step scatters from glass to glass by 0.6 to 1.2 V, depending on the layer, so only the mean of many is a prediction. A state's shares are as the DFT code divides it among the atoms, and another division would give other shares.", "zero_of_the_shifts": "The blank only adds HfO₂ to HfO₂, which should shift nothing, yet its vacuum step lies 0.41 ± 0.05 V from that of the stack with no layer, for an unknown cause. So the zero of these shifts is unsure by about that much, and those from the blank were mostly more negative than the measured ones.", "threshold_shift_of_all_cells_V": {"mean": -1.543, "standard_error": 0.081, "cells": 124, "mean_from_the_stack_with_no_layer": -1.138}, "r2SCAN": {"vacuum_step_hafnia_less_silica_eV": -0.774, "slab_gap_eV": 2.986, "highest_filled_state_shares": {"O": 0.66, "Si": 0.0, "Hf": 0.01, "Tl": 0.28, "Ba": 0.04}, "lowest_empty_state_shares": {"O": 0.3, "Si": 0.01, "Hf": 0.02, "Tl": 0.62, "Ba": 0.05}, "threshold_shift_V": -0.283, "largest_force_left_eV_per_angstrom": 0.119, "dopants": {"Ba": {"effective_coordination_number": 5.23, "oxygen_bond_angstrom": 2.664, "share_of_its_oxygens_on_Si": 0.54, "share_of_its_oxygens_on_Hf": 0.42}, "Tl": {"effective_coordination_number": 2.75, "oxygen_bond_angstrom": 2.506, "share_of_its_oxygens_on_Si": 0.35, "share_of_its_oxygens_on_Hf": 0.59}}, "Si_O_Si_bridges": 44, "oxygens_on_one_Si": 8, "O_O_bonds": 0}, "structure_from_the_learned_potentials": {"cell_angstrom": [10.5, 10.5, 31.0], "elements": "O Si O O Si O O O Si O O O Si Si O O Si O O Si Si Si O O O O O O O Si Si O O Si O Si Si O Si O O O O O O O Si O O Si O Si O Si O Si O O O Si O O O Si O O Si Si O O O O O O Hf O O Hf O Hf O Hf O O Hf O O O O O O Hf O O Hf Hf O O Hf O Hf O O O O O O Hf Hf Hf O Hf O Hf Hf O Hf O O O O Hf O O O Hf Hf O O Hf O O O Hf O O Hf O O O Hf O O O Tl Ba O O O Tl O O Ba O Tl Ba O O Ba Ba O Tl Tl Tl Ba", "tags": "111010011110011110000000011011011100110100001000111110100110100100001011222122221211212122112121111122112111112221121122112212211222121112221221111111111111111111111", "positions_angstrom": [[10.292, 8.446, 14.913], [0.027, 1.429, 14.615], [5.934, 6.098, 9.272], [5.727, 4.44, 7.433], [6.0, 8.25, 11.133], [9.86, 3.636, 6.034], [4.069, 10.345, 7.772], [7.469, 7.848, 10.451], [0.951, 0.871, 11.867], [6.935, 3.877, 9.842], [1.237, 0.252, 14.95], [3.89, 1.062, 5.43], [5.192, 7.603, 6.218], [6.061, 0.906, 10.988], [0.702, 5.344, 10.416], [3.138, 5.99, 9.417], [1.513, 6.29, 9.476], [2.062, 2.992, 5.782], [9.553, 6.292, 6.192], [6.739, 4.906, 8.591], [4.602, 10.347, 6.227], [10.162, 10.208, 6.66], [0.714, 2.523, 7.97], [4.682, 3.587, 5.346], [3.867, 2.398, 7.688], [0.24, 2.866, 15.172], [2.333, 1.563, 12.362], [0.279, 1.008, 5.862], [8.943, 2.327, 9.254], [8.491, 8.634, 9.463], [3.622, 2.554, 6.069], [1.371, 7.853, 10.076], [4.926, 1.575, 11.948], [0.066, 9.814, 15.72], [6.201, 0.14, 6.395], [4.479, 6.776, 9.061], [0.42, 8.574, 11.134], [0.536, 1.43, 10.431], [4.22, 1.172, 8.714], [3.236, 1.458, 9.973], [7.399, 4.626, 5.458], [4.439, 8.884, 5.52], [8.222, 4.952, 7.905], [5.248, 6.187, 5.423], [5.681, 1.11, 9.414], [1.017, 6.368, 7.899], [5.783, 4.693, 5.841], [9.318, 7.638, 8.527], [10.451, 7.655, 12.391], [0.478, 7.3, 13.949], [1.254, 9.788, 11.833], [3.529, 2.237, 11.405], [9.397, 0.451, 15.362], [8.778, 4.847, 6.358], [6.113, 9.85, 11.413], [7.301, 9.563, 6.897], [8.658, 9.953, 6.119], [10.28, 5.89, 14.23], [5.953, 7.408, 12.486], [10.303, 7.266, 7.283], [7.449, 1.646, 11.254], [10.142, 0.188, 8.214], [4.367, 7.405, 7.588], [8.118, 2.951, 10.516], [7.586, 9.566, 8.5], [0.325, 8.695, 6.629], [10.347, 1.604, 8.981], [0.586, 2.57, 6.354], [8.909, 3.786, 11.603], [6.732, 8.081, 6.495], [9.584, 9.258, 10.5], [4.71, 8.0, 10.164], [8.714, 9.44, 23.64], [5.214, 6.717, 23.839], [1.715, 8.191, 25.225], [6.925, 8.099, 21.743], [3.456, 1.795, 25.649], [10.461, 0.355, 24.119], [5.207, 4.188, 23.642], [10.461, 5.604, 24.126], [0.086, 2.882, 21.238], [5.216, 8.19, 25.229], [2.047, 0.043, 19.91], [3.494, 8.089, 21.681], [6.962, 0.353, 24.126], [5.347, 2.639, 19.921], [6.96, 1.793, 25.654], [6.965, 2.806, 21.886], [10.464, 9.486, 25.592], [1.712, 6.716, 23.837], [7.023, 6.622, 18.275], [8.748, 3.846, 21.439], [1.711, 1.467, 23.833], [5.212, 8.828, 16.671], [8.708, 2.94, 25.23], [1.845, 9.364, 21.496], [6.944, 0.121, 22.014], [5.21, 7.83, 19.879], [6.934, 1.418, 20.394], [8.361, 2.65, 19.756], [1.709, 2.939, 25.226], [6.967, 9.486, 25.602], [10.471, 5.408, 21.955], [5.239, 0.093, 19.956], [3.464, 7.047, 25.649], [8.974, 7.795, 20.27], [3.293, 2.877, 21.426], [5.205, 3.996, 21.523], [10.462, 6.396, 19.912], [5.274, 7.003, 17.324], [10.461, 1.792, 25.65], [3.462, 5.604, 24.124], [8.713, 6.717, 23.838], [3.638, 1.376, 20.131], [1.638, 4.082, 21.57], [8.711, 1.47, 23.837], [3.433, 6.621, 20.209], [5.466, 6.06, 15.686], [3.466, 9.489, 25.6], [10.465, 7.044, 25.653], [0.408, 9.676, 17.254], [8.597, 9.356, 21.483], [5.219, 9.437, 23.644], [5.212, 1.466, 23.84], [6.893, 5.329, 21.975], [8.715, 8.19, 25.227], [6.961, 5.602, 24.127], [10.458, 10.147, 21.891], [5.171, 5.339, 20.023], [3.461, 0.353, 24.123], [6.952, 4.235, 25.604], [1.718, 9.438, 23.639], [1.453, 7.778, 20.268], [5.208, 2.941, 25.228], [1.776, 5.176, 19.893], [3.423, 6.77, 18.128], [5.2, 9.196, 21.475], [8.703, 4.189, 23.645], [6.966, 7.043, 25.654], [1.709, 4.188, 23.643], [6.945, 6.606, 20.341], [10.454, 4.235, 25.6], [3.457, 4.238, 25.6], [3.526, 0.121, 21.999], [3.65, 1.903, 15.059], [8.262, 6.02, 12.384], [3.048, 3.956, 14.915], [8.321, 10.456, 19.833], [3.442, 3.784, 11.603], [3.408, 9.338, 13.442], [10.361, 1.342, 12.971], [3.089, 1.89, 18.31], [2.978, 9.661, 17.59], [8.627, 5.264, 20.042], [6.618, 9.192, 14.817], [10.426, 1.332, 19.006], [2.076, 7.279, 14.081], [3.467, 5.37, 21.98], [1.353, 5.035, 16.404], [0.903, 4.09, 12.533], [10.233, 6.271, 18.016], [4.729, 3.658, 17.688], [8.325, 4.712, 17.509], [8.462, 8.653, 17.803], [4.208, 5.625, 13.528]]}, "structure_after_r2SCAN": {"cell_angstrom": [10.5, 10.5, 31.0], "elements": "O Si O O Si O O O Si O O O Si Si O O Si O O Si Si Si O O O O O O O Si Si O O Si O Si Si O Si O O O O O O O Si O O Si O Si O Si O Si O O O Si O O O Si O O Si Si O O O O O O Hf O O Hf O Hf O Hf O O Hf O O O O O O Hf O O Hf Hf O O Hf O Hf O O O O O O Hf Hf Hf O Hf O Hf Hf O Hf O O O O Hf O O O Hf Hf O O Hf O O O Hf O O Hf O O O Hf O O O Tl Ba O O O Tl O O Ba O Tl Ba O O Ba Ba O Tl Tl Tl Ba", "tags": "111010011110011110000000011011011100110100001000111110100110100100001011222122221211212122112121111122112111112221121122112212211222121112221221111111111111111111111", "positions_angstrom": [[10.178, 8.42, 14.637], [-0.123, 1.35, 14.62], [5.94, 6.109, 9.257], [5.727, 4.44, 7.433], [5.995, 8.251, 11.128], [9.86, 3.636, 6.034], [4.069, 10.345, 7.772], [7.453, 7.82, 10.462], [0.899, 0.783, 11.872], [6.893, 3.852, 9.817], [1.108, 0.217, 15.007], [3.89, 1.062, 5.43], [5.192, 7.603, 6.218], [6.053, 0.911, 10.977], [0.742, 5.254, 10.367], [3.153, 5.974, 9.411], [1.523, 6.248, 9.462], [2.062, 2.992, 5.782], [9.553, 6.292, 6.192], [6.739, 4.906, 8.591], [4.602, 10.347, 6.227], [10.162, 10.208, 6.66], [0.714, 2.523, 7.97], [4.682, 3.587, 5.346], [3.867, 2.398, 7.688], [-0.029, 2.796, 15.178], [2.3, 1.459, 12.338], [0.279, 1.008, 5.862], [8.96, 2.356, 9.282], [8.466, 8.609, 9.467], [3.622, 2.554, 6.069], [1.363, 7.812, 10.056], [4.884, 1.547, 11.921], [-0.084, 9.681, 15.606], [6.201, 0.14, 6.395], [4.479, 6.776, 9.061], [0.373, 8.496, 11.101], [0.516, 1.371, 10.436], [4.22, 1.172, 8.714], [3.196, 1.338, 9.95], [7.399, 4.626, 5.458], [4.439, 8.884, 5.52], [8.222, 4.952, 7.905], [5.248, 6.187, 5.423], [5.68, 1.143, 9.406], [1.017, 6.368, 7.899], [5.783, 4.693, 5.841], [9.318, 7.638, 8.527], [10.399, 7.471, 12.267], [0.446, 7.216, 13.832], [1.181, 9.695, 11.864], [3.465, 2.151, 11.36], [9.249, 0.329, 15.319], [8.778, 4.847, 6.358], [6.128, 9.853, 11.376], [7.301, 9.563, 6.897], [8.658, 9.953, 6.119], [10.274, 5.819, 14.218], [5.88, 7.433, 12.493], [10.303, 7.266, 7.283], [7.432, 1.66, 11.257], [10.142, 0.188, 8.214], [4.367, 7.405, 7.588], [8.089, 2.972, 10.52], [7.586, 9.566, 8.5], [0.325, 8.695, 6.629], [10.347, 1.604, 8.981], [0.586, 2.57, 6.354], [8.804, 3.849, 11.627], [6.732, 8.081, 6.495], [9.562, 9.241, 10.489], [4.704, 8.005, 10.155], [8.442, 8.832, 23.442], [4.942, 6.109, 23.641], [1.443, 7.584, 25.027], [6.664, 7.506, 21.535], [3.184, 1.188, 25.451], [10.189, -0.253, 23.921], [4.935, 3.58, 23.444], [10.189, 4.996, 23.928], [-0.182, 2.296, 21.089], [4.944, 7.583, 25.031], [1.848, -0.618, 19.692], [3.242, 7.498, 21.47], [6.69, -0.255, 23.928], [5.073, 2.045, 19.744], [6.688, 1.185, 25.456], [6.692, 2.196, 21.704], [10.192, 8.879, 25.394], [1.44, 6.109, 23.639], [6.777, 6.018, 18.087], [8.464, 3.239, 21.255], [1.439, 0.86, 23.635], [5.028, 8.394, 16.546], [8.436, 2.332, 25.032], [1.581, 8.755, 21.299], [6.667, -0.48, 21.816], [4.959, 7.23, 19.678], [6.67, 0.812, 20.198], [8.086, 2.069, 19.571], [1.436, 2.331, 25.028], [6.695, 8.879, 25.404], [10.215, 4.822, 21.753], [4.964, -0.496, 19.753], [3.192, 6.439, 25.451], [8.726, 7.186, 20.092], [3.026, 2.291, 21.272], [4.94, 3.404, 21.34], [10.187, 5.783, 19.756], [5.07, 6.549, 17.153], [10.188, 1.184, 25.452], [3.19, 4.996, 23.926], [8.441, 6.11, 23.64], [3.366, 0.778, 20.002], [1.378, 3.5, 21.374], [8.439, 0.862, 23.638], [3.165, 6.05, 20.004], [5.344, 5.642, 15.499], [3.194, 8.881, 25.402], [10.193, 6.437, 25.455], [0.224, 9.298, 17.102], [8.332, 8.764, 21.272], [4.947, 8.83, 23.446], [4.94, 0.858, 23.642], [6.625, 4.728, 21.766], [8.443, 7.583, 25.028], [6.689, 4.995, 23.929], [10.197, 9.556, 21.667], [4.884, 4.729, 19.819], [3.189, -0.254, 23.925], [6.68, 3.627, 25.405], [1.446, 8.83, 23.441], [1.165, 7.144, 20.135], [4.936, 2.333, 25.03], [1.501, 4.569, 19.656], [3.195, 6.23, 17.905], [4.945, 8.601, 21.271], [8.43, 3.582, 23.447], [6.694, 6.435, 25.456], [1.436, 3.58, 23.445], [6.704, 6.02, 20.142], [10.182, 3.627, 25.401], [3.185, 3.63, 25.402], [3.254, -0.474, 21.809], [3.631, 1.839, 14.839], [8.103, 5.979, 12.656], [2.758, 3.769, 14.515], [8.047, 9.863, 19.646], [3.365, 3.702, 11.468], [3.443, 9.207, 13.247], [10.303, 1.257, 12.966], [2.759, 1.39, 18.228], [2.82, 9.366, 17.279], [8.37, 4.654, 19.848], [6.51, 9.223, 14.91], [10.18, 0.717, 18.925], [2.041, 7.255, 13.965], [3.182, 4.791, 21.772], [1.31, 4.795, 16.337], [0.824, 3.987, 12.483], [9.931, 5.741, 17.828], [4.406, 3.147, 17.692], [8.031, 3.998, 17.339], [8.501, 7.729, 17.363], [4.096, 5.499, 13.32]]}, "run_times": ["melt and quench of 2 cells with the learned potential PET-MAD, 64 runs (165 atoms): 3,746 to 5,618 s each on 4 vCPUs (AMD EPYC).", "r²SCAN relaxation, 124 runs (165 atoms): 135 to 843 s each on 16 vCPUs (AMD EPYC, Intel Xeon).", "HSE06 single point, 4 runs (165 atoms): 507 to 550 s each on 16 vCPUs (AMD EPYC)."]}